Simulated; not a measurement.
{"title": "CH₃* + H* → CH₄(g), at two top atoms that face each other across a trough (Al–CH₃ and Sb–H) on AlSb(110)", "sort": "recombinative desorption", "process": "epitaxy on AlSb from the vapour, or its doping, pretreatment or contamination", "equation": "CH₃* + H* → CH₄(g)", "surface": "AlSb(110): unreconstructed, and the face of cleavage rather than the usual one of growth. It is clean but for the reacting site. The site is two top atoms that face each other across a trough (Al and Sb), of which the first bears CH₃ and the second H. In the equation, * marks a group on the surface.", "series": [{"series": "recombinative desorption, as the crystal changes (reaction: CH₃* + H* → CH₄(g); face: (110); cover of the other sites: none; site: two top atoms that face each other across a trough)", "what_changes": "the crystal", "here": "AlSb, at two top atoms that face each other across a trough (Al–CH₃ and Sb–H)"}, {"series": "recombinative desorption, as the reaction changes (crystal: AlSb; face: (110); cover of the other sites: none; site: two top atoms that face each other across a trough)", "what_changes": "the reaction", "here": "CH₃* + H* → CH₄(g), at two top atoms that face each other across a trough (Al–CH₃ and Sb–H)"}, {"series": "recombinative desorption, as the site changes (reaction: CH₃* + H* → CH₄(g); crystal: AlSb; face: (110); cover of the other sites: none)", "what_changes": "the site", "here": "at two top atoms that face each other across a trough (Al–CH₃ and Sb–H)"}], "method": {"slab": "The slab has 5 atomic layers, and was built at the bulk's r²SCAN+rVV10 lattice constants. Its lowest layer is held, as is the underside's ending of H. The top's reconstruction and cover were chosen, and weren't tested against others. For this record DFT relaxed all but the 24 held atoms of the slab's 77 (Al₃₀Sb₃₀CH₁₆), in a periodic cell of 13.06 by 12.32 Å at 90° (1.61 nm²) that is 25 Å high.", "dft": "Plane-wave PAW DFT in our DFT code, with a cutoff of 510 eV (around which the plane waves fade out), a 2×2 mesh of k-points shifted from Γ by 0.5 and 0.5 of a step, Gaussian smearing of 0.02 eV and a dipole correction. Each gas is one molecule in a box, at the same cutoff. Structures were converged on r²SCAN+rVV10's own forces, to 0.03 eV/Å unless a doubt says otherwise, by our optimiser, in which a learned potential only chooses the next point. Each energy is then a single point with a search for lower electronic states, magnetic ones included. The values in HSE06-D3(BJ), rev-vdW-DF2, RPBE and ωB97M-V are such single points on r²SCAN+rVV10's structures, and not those methods' own minima or saddles. RPBE has no dispersion term, so can put a state that dispersion binds, as it does a large adsorbed molecule, far too high.", "search": "Paths were searched with the potential PET-MAD (PET-MAD-S 1.6, learned from r²SCAN without spin), with D3(BJ) added. From 1 choice of reacting atoms it relaxed 95 poses with the bonds half made, tried to climb from 1 of them to saddles, and drove the bonds from 10 other starts, and found 9 paths, repeats included. One of the lowest paths was then tried in DFT. Each saddle has a negative curvature in DFT, and was followed down on both sides. A lower path, or another reaction altogether, may exist.", "zero_point_terms": "They are harmonic, from the vibrations of 13 atoms at and around the reacting bonds, with all the others held. Each is for r²SCAN+rVV10's own states, and needn't suit a method whose value is between others.", "warnings": "The optimiser's points go through the program's interface for dynamics, which can warn of a trajectory's energy whenever the search jumps to an unrelated structure. A real change of electronic state at a given structure shows against its single point, and is then listed as a doubt."}, "known_errors": ["This sort of step missed our check against measurements. Against 6 measured barriers to the desorption of H₂ from Si, Ge and diamond, and of HCl and HBr from Ge, with zero-point terms added and the lowest of our mechanisms for each, r²SCAN+rVV10 was off by 0.33 eV on average (15% of their mean size), and too high in 4. On the same structures the error was 0.34 eV (15%) in HSE06-D3(BJ), 0.43 eV (19%) in rev-vdW-DF2, 0.49 eV (21%) in RPBE. Of 8 differences over 0.3 eV between those cases, r²SCAN+rVV10 had the right sign in 8, and was off by 0.63 eV (39%) on average. Most of the references rest on desorption peaks with an assumed prefactor, and are uncertain by about 15%. The largest misses, on diamond, are each for one mechanism. ", "In 94 random steps of this kind, a second search with two to four times the tries found a path more than 0.1 eV lower, or one with no barrier, in 6, where barriers averaged 1.0 eV. Six slower ones hadn't ended, and neither search can find a mechanism that wasn't among its routes.", "On our structures, mostly of non-metals, VASP's single points repeated 133 of r²SCAN+rVV10's barriers to 0.008 eV on average (1% of their mean size), and 159 reaction energies to 0.012 eV (1%). A finer k-mesh moved such values by under 0.01 eV on average (under 1%), and by 0.17 eV at most.", "Energies are electronic ones, extrapolated to no smearing, with no zero-point, thermal or entropy terms and no spin–orbit coupling. They hold for this slab and coverage, and the slab's size wasn't varied for this case."], "reacting_bonds": {"site_and_mechanism": "the two groups join and leave", "bonds_to_form": ["C74–H73"], "bonds_to_break": ["Al8–C74", "Sb10–H73"]}, "outcome": "One saddle was found on the path.", "values": [{"quantity": "barrier", "definition": "The energy of the saddle less that of the surface before the step.", "eV": {"r²SCAN+rVV10": 1.02, "HSE06-D3(BJ)": 1.09, "rev-vdW-DF2": 0.99, "RPBE": 1.09, "ωB97M-V": 1.36}, "agreement": "The slab's 4 methods with dispersion span 0.37 eV, or 36% of r²SCAN+rVV10's value.", "zero_point_term_to_add_eV": {"r²SCAN+rVV10": -0.04}}, {"quantity": "reverse barrier", "definition": "The energy of the saddle less that of the path's end.", "eV": {"r²SCAN+rVV10": 1.7, "HSE06-D3(BJ)": 1.79, "rev-vdW-DF2": 1.7, "RPBE": 1.9, "ωB97M-V": 2.04}, "agreement": "The slab's 4 methods with dispersion span 0.34 eV, or 20% of r²SCAN+rVV10's value.", "zero_point_term_to_add_eV": {"r²SCAN+rVV10": -0.15}}, {"quantity": "reaction energy", "definition": "The energy of the products apart less that of the surface before the step. It's negative where the step releases energy. The surface after is the lowest of 2 relaxed forms.", "eV": {"r²SCAN+rVV10": -0.5, "HSE06-D3(BJ)": -0.46, "rev-vdW-DF2": -0.55, "RPBE": -0.93, "ωB97M-V": -0.44}, "agreement": "The slab's 4 methods with dispersion agree on the sign, and span 0.11 eV, or 22% of r²SCAN+rVV10's value. RPBE, without dispersion, has the same sign as r²SCAN+rVV10.", "zero_point_term_to_add_eV": {"r²SCAN+rVV10": 0.07}}, {"quantity": "reaction energy before anything leaves", "definition": "The energy of the path's end less that of the surface before the step.", "eV": {"r²SCAN+rVV10": -0.69, "HSE06-D3(BJ)": -0.7, "rev-vdW-DF2": -0.7, "RPBE": -0.8, "ωB97M-V": -0.68}, "agreement": "The slab's 4 methods with dispersion agree on the sign, and span 0.02 eV, or 3% of r²SCAN+rVV10's value. RPBE, without dispersion, has the same sign as r²SCAN+rVV10.", "zero_point_term_to_add_eV": {"r²SCAN+rVV10": 0.11}}, {"quantity": "desorption energy of what leaves", "definition": "The energy of the products apart less that of the path's end. It includes the surface's relaxation afterwards, and no barrier to it was searched for.", "eV": {"r²SCAN+rVV10": 0.18, "HSE06-D3(BJ)": 0.24, "rev-vdW-DF2": 0.15, "RPBE": -0.13, "ωB97M-V": 0.24}, "agreement": "The slab's 4 methods with dispersion agree on the sign, and span 0.09 eV, or 50% of r²SCAN+rVV10's value. RPBE, without dispersion, has the opposite sign to r²SCAN+rVV10.", "zero_point_term_to_add_eV": {"r²SCAN+rVV10": -0.03}}], "rate_constants": {"about": "log₁₀ of rates in s⁻¹ over one saddle at one site, by harmonic transition-state theory. Each takes its method's energies, and r²SCAN+rVV10's quantum vibrations of the atoms that the zero-point terms cover, with those under 50 cm⁻¹ raised to that. The spread is that of the methods with dispersion. It isn't the whole error, since tunnelling, other paths, anharmonic motion and the other atoms' entropy are left out. None is given where a barrier is too low for the theory, or from a molecule that the method binds by under 3kT. They haven't been checked against measurements, and aren't rates of growth or etching.", "tables": [{"of": "From the surface before the step over the saddle.", "rates": [{"celsius": 400, "log10_per_second": {"r²SCAN+rVV10": 4.8, "HSE06-D3(BJ)": 4.3, "rev-vdW-DF2": 5.0, "RPBE": 4.3, "ωB97M-V": 2.2}, "spread_in_decades": 2.8}, {"celsius": 550, "log10_per_second": {"r²SCAN+rVV10": 6.2, "HSE06-D3(BJ)": 5.7, "rev-vdW-DF2": 6.3, "RPBE": 5.7, "ωB97M-V": 4.1}, "spread_in_decades": 2.2}, {"celsius": 700, "log10_per_second": {"r²SCAN+rVV10": 7.1, "HSE06-D3(BJ)": 6.7, "rev-vdW-DF2": 7.2, "RPBE": 6.7, "ωB97M-V": 5.3}, "spread_in_decades": 1.9}]}, {"of": "Backwards from the path's end over the saddle. The molecule can desorb instead, so this doesn't rank gases by how readily they react.", "rates": [{"celsius": 400, "log10_per_second": {"r²SCAN+rVV10": null, "HSE06-D3(BJ)": -1.5, "rev-vdW-DF2": null, "RPBE": null, "ωB97M-V": -3.5}}]}]}, "states": {"about": "All of these are r²SCAN+rVV10's, unless a key names another method. An atom's number is its place in the cell, and a bonded neighbour is any atom within about 1.3 times the sum of the covalent radii, which at a saddle can be a mere contact. Energies count from the surface before the step, with any arriving gas far away. An imaginary wavenumber is from DFT's curvature along a direction that the optimiser's model gave, so its size is a lower limit. Stiff vibrations are the harmonic ones above 1300 cm⁻¹, of the atoms around the reacting bonds alone. A slab's gap and edges are those of the whole thin slab at its k-points, surface states and underside included, so they aren't the material's own. Those points omit Γ, so they can overstate even the slab's gap, and serve only to compare states. Where a molecule has no bound empty level, its LUMO is a state of its box. The dipole is the whole cell's, and is positive where its positive end is on top.", "in_order": [{"state": "the surface before the step", "is": "a minimum", "energy_eV": 0.0, "lengths_Å": {"C74–H73": 3.44, "Al8–C74": 1.97, "Sb10–H73": 1.7}, "stiff_vibrations_per_cm": [1436, 1441, 1969, 3001, 3077, 3085], "bonded_neighbours_Å": {"Al8": "C74 1.97, Sb5 2.71, Sb4 2.72, Sb20 2.72", "Sb10": "H73 1.70, Al1 2.68, Al2 2.68, Al22 2.73", "H73": "Sb10 1.70", "C74": "H77 1.09, H76 1.09, H75 1.09, Al8 1.97"}, "bader_charges_e": {"Al8": 2.0, "Sb10": -0.99, "H73": -0.25, "C74": -0.73}, "gap_eV": {"r²SCAN+rVV10": 1.38, "HSE06-D3(BJ)": 1.71}, "band_edges_from_the_vacuum_eV": {"r²SCAN+rVV10": {"highest_filled": -5.23, "lowest_empty": -3.85}, "HSE06-D3(BJ)": {"highest_filled": -5.4, "lowest_empty": -3.69}}, "dipole_e_Å": 0.15}, {"state": "the path's start", "is": "a minimum", "energy_eV": 0.0, "lengths_Å": {"C74–H73": 3.43, "Al8–C74": 1.97, "Sb10–H73": 1.7}}, {"state": "the saddle", "is": "a saddle", "energy_eV": 1.02, "lengths_Å": {"C74–H73": 1.58, "Al8–C74": 2.12, "Sb10–H73": 1.98}, "angles_deg": {"Al8–C74–H73": 139, "Sb10–H73–C74": 156}, "imaginary_wavenumber_per_cm": 1152, "stiff_vibrations_per_cm": [1344, 1414, 3013, 3186, 3210], "bonded_neighbours_Å": {"Al8": "C74 2.12, Sb20 2.69, Sb4 2.70, Sb5 2.72", "Sb10": "H73 1.98, Al2 2.65, Al1 2.67, Al22 2.73", "H73": "Sb10 1.98", "C74": "H76 1.08, H77 1.09, H75 1.09, Al8 2.12"}, "bader_charges_e": {"Al8": 1.88, "Sb10": -1.4, "H73": 0.07, "C74": -0.69}, "gap_eV": {"r²SCAN+rVV10": 1.42, "HSE06-D3(BJ)": 1.74}, "dipole_e_Å": 0.29}, {"state": "the path's end", "is": "a minimum", "energy_eV": -0.69, "lengths_Å": {"C74–H73": 1.09, "Al8–C74": 3.22, "Sb10–H73": 4.09}, "bonded_neighbours_Å": {"Al8": "Sb20 2.63, Sb4 2.64, Sb5 2.64", "Sb10": "Al1 2.64, Al2 2.64, Al22 2.68", "H73": "C74 1.09", "C74": "H76 1.09, H73 1.09, H75 1.09, H77 1.09"}, "bader_charges_e": {"Al8": 1.68, "Sb10": -1.59, "H73": 0.02, "C74": -0.03}, "gap_eV": {"r²SCAN+rVV10": 1.45, "HSE06-D3(BJ)": 1.78}, "dipole_e_Å": 0.23}, {"state": "the surface after the step", "is": "a minimum", "bonded_neighbours_Å": {"Al8": "Sb20 2.63, Sb4 2.64, Sb5 2.64", "Sb10": "Al1 2.64, Al2 2.64, Al22 2.68"}, "bader_charges_e": {"Al8": 1.65, "Sb10": -1.59}, "gap_eV": {"r²SCAN+rVV10": 1.43, "HSE06-D3(BJ)": 1.76}, "band_edges_from_the_vacuum_eV": {"r²SCAN+rVV10": {"highest_filled": -5.35, "lowest_empty": -3.91}, "HSE06-D3(BJ)": {"highest_filled": -5.5, "lowest_empty": -3.75}}, "dipole_e_Å": 0.15}, {"state": "the leaving gas", "is": "a molecule of CH₄", "lengths_Å": {"C74–H73": 1.09}, "bonded_neighbours_Å": {"H73": "C74 1.09", "C74": "H76 1.09, H77 1.09, H75 1.09, H73 1.09"}, "bader_charges_e": {"H73": -0.01, "C74": 0.02}, "homo_lumo_gap_eV": {"r²SCAN+rVV10": 9.73, "HSE06-D3(BJ)": 10.18}}]}, "structures": {"about": "Positions in Å of the reacting groups and the atoms that hold them, with the vacuum along +z. The slab is periodic in its plane, so two bonded atoms may be printed a cell apart. The minima and saddles are r²SCAN+rVV10's.", "the path's start": "Al1 -0.24 11.91 15.56; Al2 4.60 11.93 15.57; Sb4 2.20 4.30 16.39; Sb5 6.49 4.32 16.38; Al8 4.34 5.97 16.24; Sb10 2.18 10.82 15.90; Sb20 4.38 7.52 14.01; Al22 2.23 9.05 13.82; H73 2.18 9.80 17.25; C74 4.28 7.15 17.81; H75 3.35 7.72 17.84; H76 4.34 6.56 18.73; H77 5.11 7.86 17.82", "the saddle": "Al1 -0.08 11.78 15.61; Al2 4.50 11.85 15.56; Sb4 2.17 4.28 16.37; Sb5 6.44 4.44 16.44; Al8 4.24 5.98 16.06; Sb10 2.25 10.61 16.18; Sb20 4.36 7.56 13.88; Al22 2.24 9.15 13.88; H73 2.89 9.00 17.13; C74 3.64 7.61 17.28; H75 2.73 7.49 16.69; H76 3.54 7.43 18.34; H77 4.43 8.27 16.95", "the path's end": "Al1 0.00 11.77 15.58; Al2 4.36 11.77 15.58; Sb4 2.17 4.32 16.36; Sb5 6.53 4.33 16.36; Al8 4.35 5.63 15.63; Sb10 2.18 10.50 16.36; Sb20 4.35 7.64 13.92; Al22 2.18 9.20 14.02; H73 4.33 8.25 19.00; C74 4.28 7.41 18.32; H75 3.28 7.37 17.88; H76 4.49 6.48 18.85; H77 5.03 7.57 17.54"}, "run_times": ["relaxations with the learned potential PET-MAD and D3(BJ) (77 atoms): 26 s on 8 vCPUs (AMD EPYC).", "search for the step's paths with the learned potential PET-MAD and D3(BJ) (77 atoms): 1,051 s on 16 vCPUs (Intel Xeon).", "r²SCAN+rVV10 relaxation in our DFT code, with the learned potential PET-MAD choosing the steps, 3 runs (72 to 77 atoms): 46 to 127 s each on 16 vCPUs (AMD EPYC, Intel Xeon).", "r²SCAN+rVV10 single point in our DFT code, with a search for lower electronic states, 7 runs (72 to 77 atoms): 89 to 235 s each on 16 vCPUs (AMD EPYC, AMD EPYC 9755, Intel Xeon).", "r²SCAN+rVV10 search for saddles and their ends in our DFT code, with the learned potential PET-MAD choosing the steps (77 atoms): 1,391 s on 16 vCPUs (Intel Xeon).", "r²SCAN+rVV10 relaxation of a molecule in our DFT code, with the learned potential PET-MAD choosing the steps (5 atoms): 36 s on 8 vCPUs (Intel Xeon).", "r²SCAN+rVV10 single point of a molecule in our DFT code, with a search for lower electronic states (5 atoms): 19 s on 8 vCPUs (AMD EPYC 9755).", "rev-vdW-DF2 single point of a molecule in our DFT code, with a search for lower electronic states (5 atoms): 14 s on 8 vCPUs (AMD EPYC 9755).", "RPBE single point of a molecule in our DFT code, with a search for lower electronic states (5 atoms): 15 s on 8 vCPUs (Intel Xeon).", "HSE06-D3(BJ) single point of a molecule in our DFT code, with a search for lower electronic states (5 atoms): 11 s on 8 vCPUs (AMD EPYC 9755).", "ωB97M-V single point of a molecule in our DFT code, with a search for lower electronic states (5 atoms): 45 s on 8 vCPUs (AMD EPYC 9755).", "rev-vdW-DF2 single point in our DFT code, with a search for lower electronic states (77 atoms): 59 s on 16 vCPUs (AMD EPYC).", "RPBE single point in our DFT code, with a search for lower electronic states (77 atoms): 51 s on 16 vCPUs (AMD EPYC).", "HSE06-D3(BJ) single point in our DFT code, with a search for lower electronic states (77 atoms): 25 s on one H200.", "ωB97M-V single point in our DFT code, with a search for lower electronic states (77 atoms): 62 s on one H200.", "rev-vdW-DF2 single points on 3 structures in our DFT code, with a search for lower electronic states (77 atoms): 398 s on 16 vCPUs (Intel Xeon).", "RPBE single points on 3 structures in our DFT code, with a search for lower electronic states (77 atoms): 335 s on 16 vCPUs (Intel Xeon).", "HSE06-D3(BJ) single points on 3 structures in our DFT code, with a search for lower electronic states (77 atoms): 3,403 s on 16 vCPUs (Intel Xeon).", "ωB97M-V single points on 3 structures in our DFT code, with a search for lower electronic states (77 atoms): 19,592 s on 16 vCPUs (Intel Xeon).", "r²SCAN+rVV10 force constants by finite differences in our DFT code, 4 runs (72 to 77 atoms): 1,413 to 1,570 s each on 16 vCPUs (Intel Xeon, Intel Xeon 6975P-C, Intel Xeon Platinum 8259CL).", "r²SCAN+rVV10 force constants by finite differences in our DFT code (5 atoms): 116 s on 8 vCPUs (AMD EPYC 9755)."]}